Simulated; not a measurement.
{"formula": "NaGd(SO4)2", "space_group": "P2_1/m", "property": "electric field gradients and quadrupole couplings", "method": {"name": "r²SCAN", "program": "dft", "known_error": "In our tests on 74 crystals, none a known magnet or with a U, 83 quadrupole couplings lay typically 10% from the measured ones, but small ones can be far off, and in four salts with nearly degenerate d orbitals Fe's Mössbauer splittings were mostly 1.6 to 3 times too large."}, "notes": ["The gradients are for atoms at rest. Vzz is the tensor's principal value of largest size. A coupling is the size of eQVzz/h, for the isotope's tabulated quadrupole moment Q (Stone, IAEA, INDC(NDS)-0833, 2021). A site's number counts its element's sites in the structure's order.", "Spin–orbit coupling is left out, which can move the gradients at and beside Gd. In our tests it moved some heavy elements' by next to nothing, and Bi's in Bi₂Se₃ by over half.", "The gradient at Gd is less sure than the known error says: in our tests on three metals, Gd's was 0.4 to 1.6 times the measured one.", "The gradients are those of the magnetic state, whose order, uneven filling of the orbitals or slight distortion can give a site a gradient or an asymmetry that the structure's symmetry forbids. Where it makes a site's atoms differ, the largest is given. An NQR line leaves out the hyperfine field of that order, which would split it.", "The remaining notes are on the crystal's structure and ground state.", "The gap in r²SCAN is typically 20 to 30% too narrow, by our tests.", "r²SCAN can choose the wrong magnetic order, or give one to a crystal that really has none."], "caution": "Some of these results are doubtful; see the notes after them.", "structure": {"cell": {"a": 4.707, "b": 6.968, "c": 9.531, "beta": 97.14}, "sites": [["Na", "2e", 0.1418, 0.25, 0.343], ["Gd", "2e", 0.1536, 0.25, 0.8174], ["S", "2e", 0.6419, 0.25, 0.0725], ["S", "2e", 0.6677, 0.25, 0.5824], ["O", "2e", 0.3276, 0.25, 0.0696], ["O", "2e", 0.3645, 0.25, 0.6115], ["O", "2e", 0.6762, 0.25, 0.431], ["O", "2e", 0.6957, 0.25, 0.9204], ["O", "4f", 0.1814, 0.5814, 0.3458], ["O", "4f", 0.2286, 0.579, 0.8556]], "relaxed_in": "r²SCAN", "starting_structure": "a guess, made by putting other elements into another crystal's structure, and relaxing or resizing it with learned potentials"}, "values": {"sites": {"Na": {"Vzz_1e21_V_per_m2": -1.07, "asymmetry": 0.87, "Vzz_axis": "along b (towards a neighbouring O)", "isotope": "23Na", "quadrupole_coupling_size_MHz": 2.69, "highest_NQR_line_MHz": 1.5}, "Gd": {"Vzz_1e21_V_per_m2": 10.2, "asymmetry": 0.59, "isotope": "155Gd", "quadrupole_coupling_size_MHz": 314, "highest_NQR_line_MHz": 166}, "S1": {"Vzz_1e21_V_per_m2": 1.39, "asymmetry": 0.14, "isotope": "33S", "quadrupole_coupling_size_MHz": 2.33, "highest_NQR_line_MHz": 1.17}, "S2": {"Vzz_1e21_V_per_m2": -2.56, "asymmetry": 0.07, "isotope": "33S", "quadrupole_coupling_size_MHz": 4.3, "highest_NQR_line_MHz": 2.15}, "O1": {"Vzz_1e21_V_per_m2": 13.0, "asymmetry": 0.2, "isotope": "17O", "quadrupole_coupling_size_MHz": 8.08, "highest_NQR_line_MHz": 2.4}, "O2": {"Vzz_1e21_V_per_m2": 13.3, "asymmetry": 0.09, "isotope": "17O", "quadrupole_coupling_size_MHz": 8.22, "highest_NQR_line_MHz": 2.46}, "O3": {"Vzz_1e21_V_per_m2": 12.6, "asymmetry": 0.02, "isotope": "17O", "quadrupole_coupling_size_MHz": 7.78, "highest_NQR_line_MHz": 2.33}, "O4": {"Vzz_1e21_V_per_m2": 13.2, "asymmetry": 0.3, "isotope": "17O", "quadrupole_coupling_size_MHz": 8.2, "highest_NQR_line_MHz": 2.42}, "O5": {"Vzz_1e21_V_per_m2": 13.0, "asymmetry": 0.19, "isotope": "17O", "quadrupole_coupling_size_MHz": 8.05, "highest_NQR_line_MHz": 2.4}, "O6": {"Vzz_1e21_V_per_m2": 13.8, "asymmetry": 0.03, "isotope": "17O", "quadrupole_coupling_size_MHz": 8.53, "highest_NQR_line_MHz": 2.56}}}, "ground_state": {"method": "r²SCAN", "program": "dft", "energy_above_hull_meV_per_atom": 0, "magnetic_order": "ferromagnetic", "kind_of_order_is_decided_in_this_method": false}, "notes_on_the_results": {"notes": ["Where the asymmetry is near 1, Vzz's sign and axis say little.", "The remaining notes are on the crystal's structure and ground state.", "The magnetic order is undecided, since the lowest states are too close to rank with confidence."]}, "run_times": {"this_property": ["r²SCAN single point with electric field gradients (24 atoms, 126 k-points, spin-polarised): 61 s on 16 vCPUs (Intel Xeon)."]}}